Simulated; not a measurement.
{"reaction": "MoF2Cl3 → MoFCl3 + F", "what": "Loss of F from trichlorodifluoromolybdenum as a radical, in the gas", "about": "Each species is calculated as one uncharged molecule in vacuum, in its lowest form found, whatever its form in a real solid, liquid or vapour. Molecules are chosen to fill series, and some have never been made.", "series": ["Loss of X from MoCl3X2 as a radical, in the gas", "Loss of F from MoFₙCl₅₋ₙ as a radical, in the gas"], "method": {"program": "The DFT code, in Gaussian basis sets, with all electrons and scalar relativity (X2C).", "structures": "Shapes, conformers and spins were searched with the learned potential OrbMol-v2. The lowest few of each spin were then relaxed in PBE0-D3(BJ), which also gave the harmonic vibrations. That used x2c-TZVPPall on C and H, and the energies' basis on other atoms.", "energies": "Single points on those structures, each with a search for lower electronic states, in x2c-TZVPPall (quadruple zeta from K on) with added diffuse functions, and with no counterpoise correction. Open shells are unrestricted, and so is a singlet where that lowers it. Each species has the spin that is lowest in ωB97M-V, which is the main method. ωB97M(2) is a double hybrid. Its second-order term can fail badly for a partly filled d shell, above all in the first row.", "CCSD(T)": "On restricted Hartree–Fock orbitals, in x2c-TZVPPall, plus MP2's change on going to x2c-QZVPPall with added diffuse functions. Hf to Hg instead have cc-pwCVTZ-PP and cc-pwCVQZ-PP, with core potentials. The valence is correlated, with any shells just under it, and the rest is frozen. It isn't extrapolated to a complete basis.", "thermal_terms": "An ideal gas at 1 bar, of rigid rotors with PBE0-D3(BJ)'s unscaled harmonic vibrations. The entropy of modes under about 100 cm⁻¹ is damped by Grimme's formula. Only one conformer counts, so entropies and free energies of floppy molecules are rough. All the methods share these terms, and the spin–orbit shift.", "charges_and_bond_orders": "Intrinsic charges and spin populations come from the DFT code's own form of intrinsic atomic orbitals, and bond orders are Wiberg–Mayer indices in similar orbitals.", "spin_orbit_coupling": "Its shift is that of self-consistent two-component PBE0, in a triple-zeta basis with spin–orbit core potentials on heavy atoms. A light degenerate radical has its first-order lowering instead, and a free F, Cl or Br atom has its hydride's shift plus that lowering (an atom's from the DFT code's built-in PBE atom)."}, "check_against_measurements": "On 30 measured transition metals' bond enthalpies (nearly all to F, Cl or methyl, and none of them to Zr or Hf), ωB97M-V is off by a mean of 18 kJ/mol (4.8%), and passes the marks that were set beforehand. Its changes between like molecules are 23% off, and 47 of the 49 clear ones have the right sign. The other methods' mean errors are PBE0-D3(BJ) 3.7%, r²SCAN-D4 6.2%, ωB97M(2) 5.3%, CCSD(T) 3.8% on 25. CCSD(T)'s leaves out 1 case with a free Cu atom or opposed spins, withheld by a rule made after this check showed that such values can be far off.", "check_of_the_search": "Of 139 random reactions that were searched again, with 2.5 times the effort and other random starts, 0 of 263 species and 2 of 32 saddles came out over 4 kJ/mol lower. The largest fall in a barrier was 41 kJ/mol (13%). The reaction enthalpies moved by a mean of 0.1 kJ/mol (0.04%). That leaves out 1 whose repeat hadn't ended.", "products_less_reactants": {"enthalpy_at_298_K_kJ_per_mol": {"ωB97M-V": 333.1, "PBE0-D3(BJ)": 334.1, "r²SCAN-D4": 371.4, "ωB97M(2)": 346.6, "CCSD(T)": 335.4}, "agreement": "The 5 values agree on its sign. They span 38 kJ/mol, or 11% of ωB97M-V's.", "its_parts_kJ_per_mol": {"ωB97M-V electronic energy": 338.4, "spin–orbit shift": -1.6, "PBE0-D3(BJ) zero-point energy": -8.0, "heating to 298 K": 4.2}, "PBE0-D3(BJ)_entropy_at_298_K_J_per_mol_K": 146, "ωB97M-V_Gibbs_energy_at_1_bar_kJ_per_mol": {"298 K": 289, "500 K": 260, "700 K": 232}, "D3(BJ)_dispersion's_part_of_PBE0's_value_kJ_per_mol": 3.5}, "the_broken_bond_in_PBE0-D3(BJ)": {"ligand": "F", "distances_Å": {"Mo–F": 1.803}, "bond_order": 0.88, "relaxed_force_constant_N_per_m": 462, "ligand's_intrinsic_charge_e": -0.38, "ligand's_Bader_charge_e": -0.56, "electronic_energy_to_part_the_unrelaxed_fragments_kJ_per_mol": 463, "their_relaxation_afterwards_kJ_per_mol": {"the rest": -123, "the ligand": 0}}, "ceilings_on_the_rate": {"method": "A rough ceiling, as no path was searched: the equilibrium constant, times the rate at which the two products would rejoin if every collision of hard spheres 5 Å across did so, and at most kT/h. A barrier to rejoining, a change of spin or the need to line up makes the real rate lower, perhaps by powers of ten. It's the forward rate alone, in the high-pressure limit, so a small molecule at a reactor's pressure can be far slower, and a surface far faster. The rates aren't checked against measurements, and an error of 10 kJ/mol changes one 8-fold at 300 °C. The methods share their entropies, whose error can be tenfold too, and isn't in the spread.", "200 °C": {"log10_of_the_rate_per_s": {"ωB97M-V": -19.2, "PBE0-D3(BJ)": -19.3, "r²SCAN-D4": -23.4, "ωB97M(2)": -20.7, "CCSD(T)": -19.5}, "spread_across_methods_in_powers_of_ten": 4.2, "in_ωB97M-V": {"set_by": "the products' parting", "ΔH_kJ_per_mol": 334, "log10_of_the_prefactor_of_exp(−ΔH/RT)_per_s": 17.6}}, "300 °C": {"log10_of_the_rate_per_s": {"ωB97M-V": -12.8, "PBE0-D3(BJ)": -12.9, "r²SCAN-D4": -16.3, "ωB97M(2)": -14.1, "CCSD(T)": -13.1}, "spread_across_methods_in_powers_of_ten": 3.5, "in_ωB97M-V": {"set_by": "the products' parting", "ΔH_kJ_per_mol": 334, "log10_of_the_prefactor_of_exp(−ΔH/RT)_per_s": 17.6}}, "400 °C": {"log10_of_the_rate_per_s": {"ωB97M-V": -8.4, "PBE0-D3(BJ)": -8.5, "r²SCAN-D4": -11.4, "ωB97M(2)": -9.4, "CCSD(T)": -8.6}, "spread_across_methods_in_powers_of_ten": 3.0, "in_ωB97M-V": {"set_by": "the products' parting", "ΔH_kJ_per_mol": 334, "log10_of_the_prefactor_of_exp(−ΔH/RT)_per_s": 17.5}}}, "species": [{"species": "MoF2Cl3", "name": "trichlorodifluoromolybdenum", "formula": "Cl3F2Mo", "spin": "doublet", "⟨S²⟩_in_ωB97M-V": 0.754, "starts_relaxed": {"by the learned potential": 16, "by DFT, until clearly higher": 7}, "in_PBE0-D3(BJ)": {"bonds_to_the_centre": [{"ligand": "F", "count": 2, "distances_Å": {"Mo–F": 1.803}, "bond_order": 0.88, "relaxed_force_constant_N_per_m": 462, "ligand's_intrinsic_charge_e": -0.38}, {"ligand": "Cl", "count": 1, "distances_Å": {"Mo–Cl": 2.216}, "bond_order": 1.08, "relaxed_force_constant_N_per_m": 286, "ligand's_intrinsic_charge_e": -0.21}, {"ligand": "Cl", "count": 2, "distances_Å": {"Mo–Cl": 2.288}, "bond_order": 0.87, "relaxed_force_constant_N_per_m": 229, "ligand's_intrinsic_charge_e": -0.33}], "angles_degrees": {"Cl–Mo–Cl": [92, 176], "Cl–Mo–F": [89, 113], "F–Mo–F": [133]}, "centre's_charge_e": {"intrinsic": 1.62, "Bader": 2.44}, "centre's_intrinsic_spin_population": 0.82, "dipole_moment_D": 0.23, "highest_filled_level_eV": -7.99, "orbital_gap_eV": 2.87, "zero_point_energy_kJ_per_mol": 23.2, "entropy_at_298_K_J_per_mol_K": 387, "strongest_harmonic_infrared_bands_[cm⁻¹,km/mol]": [[268, 16], [413, 255], [448, 47], [705, 63], [729, 207]], "atoms_Å": "Mo 0.000 0.000 0.000; F 0.160 -0.987 -1.500; F -1.419 0.678 0.882; Cl 1.942 0.480 0.953; Cl -0.204 -1.929 1.213; Cl 0.076 1.898 -1.276"}}, {"species": "MoFCl3", "name": "trichlorofluoromolybdenum", "formula": "Cl3FMo", "spin": "triplet", "⟨S²⟩_in_ωB97M-V": 2.009, "spins_tried": ["singlet", "triplet"], "electronic_energies_of_other_low_spins_over_this_one_kJ_per_mol": {"broken-symmetry singlet (a mixture of spins, with ⟨S²⟩ = 1.00 in ωB97M-V)": {"ωB97M-V": 31.8, "PBE0-D3(BJ)": 35.1, "r²SCAN-D4": 39.9, "ωB97M(2)": 32.5}}, "starts_relaxed": {"by the learned potential": 22, "by DFT, until clearly higher": 10}, "in_PBE0-D3(BJ)": {"bonds_to_the_centre": [{"ligand": "F", "count": 1, "distances_Å": {"Mo–F": 1.832}, "bond_order": 0.83, "relaxed_force_constant_N_per_m": 451, "ligand's_intrinsic_charge_e": -0.45}, {"ligand": "Cl", "count": 3, "distances_Å": {"Mo–Cl": 2.233}, "bond_order": 1.01, "relaxed_force_constant_N_per_m": 279, "ligand's_intrinsic_charge_e": -0.3}], "angles_degrees": {"Cl–Mo–Cl": [106], "Cl–Mo–F": [113]}, "centre's_charge_e": {"intrinsic": 1.34, "Bader": 2.03}, "centre's_intrinsic_spin_population": 1.71, "dipole_moment_D": 0.15, "highest_filled_level_eV": -7.37, "orbital_gap_eV": 4.04, "zero_point_energy_kJ_per_mol": 15.2, "entropy_at_298_K_J_per_mol_K": 374, "strongest_harmonic_infrared_bands_[cm⁻¹,km/mol]": [[103, 4], [137, 11], [413, 12], [437, 197], [695, 164]], "atoms_Å": "Mo 0.000 0.000 0.000; F 0.794 -1.359 -0.939; Cl 1.059 1.951 -0.246; Cl -0.067 -0.395 2.197; Cl -2.112 0.361 -0.628"}}, {"species": "F", "name": "fluorine atom", "formula": "F", "smiles": "[F]", "spin": "doublet", "⟨S²⟩_in_ωB97M-V": 0.752}], "run_times": ["search over shapes, conformers and spins, with the learned potential OrbMol-v2, 2 runs (5 to 6 atoms): 21 to 26 s each on 4 vCPUs (AMD EPYC).", "PBE0-D3(BJ) relaxations and vibrations, in the DFT code, 3 runs (1 to 6 atoms): 4 to 2,088 s each on 4 vCPUs (AMD EPYC).", "single points in four functionals, with PBE0's charges and bond orders, in the DFT code, 4 runs (1 to 6 atoms): 3 to 173 s each on 4 vCPUs (AMD EPYC).", "PBE0 single points without and with spin–orbit coupling, in the DFT code, 3 runs (2 to 6 atoms): 3 to 66 s each on 4 vCPUs (AMD EPYC).", "CCSD(T) in a triple-zeta basis, and MP2 in a quadruple-zeta one, in the DFT code (6 atoms): 433 s on 16 vCPUs (AMD EPYC).", "CCSD(T) in a triple-zeta basis, and MP2 in a quadruple-zeta one, in the DFT code (5 atoms): 383 s on 8 vCPUs (AMD EPYC).", "CCSD(T) in a triple-zeta basis, and MP2 in a quadruple-zeta one, in the DFT code (1 atoms): 4 s on 4 vCPUs (AMD EPYC).", "PBE0-D3(BJ) single points of the two unrelaxed fragments, in the DFT code (5 atoms): 11 s on 4 vCPUs (AMD EPYC)."]}